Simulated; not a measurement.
{"formula": "Cd", "space_group": "P6_3/mmc", "property": "surface energy and work function", "of": {"face": "(0 0 0 1)", "termination": "Cd, with Cd at 2.92 Å beneath it as cut"}, "method": {"name": "r²SCAN on a slab", "program": "dft", "known_error": "In our r²SCAN tests, work functions were 0.2 eV too low on average and up to 0.7 (37 faces of 16 crystals), and five elements' mean surface energies within 21% of measurement; compounds' are untested."}, "notes": ["The surface stress is rough: in our test on one face of a metal, it went from 0.8 to 1.9 N/m with the mesh and the thickness.", "The cut breaks 39.6 Cd–Cd (3.38 Å) bonds per nm², for the two new faces together.", "The slab is bare and stoichiometric. A learned potential (PET-OMat) chose its cut and starting positions, from which r²SCAN relaxed it. A reconstruction may have been missed, and no other thickness was tried."], "caution": "Some of these results are doubtful; see the notes after them.", "values": {"surface_energy_J_per_m2": 0.3, "work_function_eV": 3.9, "tensile_surface_stress_averaged_over_directions_N_per_m": 0.6, "outer_atoms_move_out_from_slab_middle_A": {"Cd": -0.12}}, "measured": ["The measured work function is 4.08 eV, from the contact potential against barium, on a film (Anderson, Physical Review, 1955).", "A measured value depends on the face, and on how clean and flat the surface was.", "Measured on Cd (phase not stated): mean surface energy 0.67 J/m² (573 K).", "Measured on Cd (hexagonal close-packed, P63/mmc): work function 4.07 eV (photoelectric).", "Measured on Cd (P63/mmc): work function 4.13 eV."], "structure": {"cell": {"a": 2.956, "c": 5.846}, "sites": [["Cd", "2c", "1/3", "2/3", 0.25]], "relaxed_in": "r²SCAN", "starting_structure": "a measured one from the Crystallography Open Database", "slab": {"atoms": 6, "thickness_A": 17.5, "surface_cell": {"a": 2.96, "b": 2.96, "gamma": 120.0}}}, "ground_state": {"method": "r²SCAN", "program": "dft", "energy_above_hull_meV_per_atom": 0, "magnetic_order": "none"}, "notes_on_the_results": {"notes": ["The atoms of so soft a crystal can stay where the learned potential left them, with forces under the limit, so the outer atoms' moves are unsure.", "The final run, on a finer mesh than the relaxation's, leaves forces of up to 0.11 eV/Å, so the moves are rough."]}, "run_times": {"this_property": ["The learned potential PET-OMat, first guess at the structure, which DFT may not use (2 atoms): 10 s on 4 vCPUs (AMD EPYC).", "The learned potential PET-OMat, screening and relaxations of candidate slabs, 3 runs (at most 112 atoms): from 18 s (1 face) to 2.2 min (12 faces) on 16 vCPUs, summing to 2.9 min.", "r²SCAN relaxation in a fixed cell (6 atoms, 169 k-points, cell with vacuum, 7 steps): 16 s on 4 vCPUs (Intel Xeon).", "r²SCAN relaxation in a fixed cell, 3 runs (cell with vacuum): from 17 s (12 atoms, 91 k-points, 5 steps) to 64 s (14 atoms, 78 k-points, 11 steps) on 16 vCPUs, summing to 1.9 min.", "r²SCAN single point, 4 runs: from 7 s (2 atoms, 4,332 k-points) to 33 s (2 atoms, 4,788 k-points) on 4 vCPUs (Intel Xeon), summing to 78 s.", "r²SCAN single point, 3 runs (cell with vacuum): from 10 s (12 atoms, 190 k-points) to 76 s (14 atoms, 171 k-points) on 16 vCPUs, summing to 2.3 min.", "Together these used 2.0 vCPU-hours.", "These runs were for 4 cuts of its faces together."]}}